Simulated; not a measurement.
{"formula": "Co3Ni2Ir2", "space_group": "C2/m", "property": "orbital make-up of the electronic states", "method": {"name": "r²SCAN, with Löwdin's projections of the states", "program": "our DFT code", "known_error": "In our tests on 61 crystals, our DFT code and VASP agreed within 0.05 eV on a centre and 1 point on a share nine times in ten, but another choice of orbitals often changes a share by 10 to 60% of itself, and typically moves a centre by 0.1 eV, or by 0.3 for an early metal's d and 0.7 for a metal's p."}, "notes": ["Our DFT code projects the states on free atoms' orbitals, made orthogonal by Löwdin's method, and our own script averages over energy, so counts and shares are approximate.", "A shell's centre is the mean energy of the middle 80% of its filled states, over all its element's atoms, and its marks are the means around their 10% and 90% points. Its count includes its share of the bonds, so a formally empty shell has one too.", "Energies are from the Fermi level, and states are counted down to −12 eV. A shell may have gaps between its marks, so its centre is a mean and needn't be a level. Weight in a distant band can pull a mark far out, and the centre too.", "Densities of states are of both spins, and are converged to about 5%, except beside narrow peaks and in dips. Those at the Fermi level are averaged over about 0.1 eV, so beside a steep edge they take in its tail.", "The rest of the states lies in shells that aren't named, such as most elements' outer s, or in no orbital, as between the atoms. Most metals' empty p shells aren't projected on, so their neighbours' counts and shares take in part of that weight.", "These states are calculated without spin–orbit coupling, which would split Ir 5d.", "The remaining notes are on the crystal's structure and ground state.", "r²SCAN puts the magnetic metals Cr, Fe and Co too low in energy beside many of their compounds, so one that has been made can seem unstable, most of all where that element is among its competing phases.", "r²SCAN can give a metal moments that are too large, or that the real one lacks, and can choose the wrong order."], "structure": {"cell": {"a": 10.922, "b": 2.614, "c": 6.254, "beta": 110.6}, "sites": [["Co", "2a", 0, 0, 0], ["Co", "4i", 0.2889, 0, 0.871], ["Ni", "4i", 0.4229, 0, 0.2771], ["Ir", "4i", 0.1397, 0, 0.4208]], "relaxed_in": "r²SCAN", "starting_structure": "a calculated one from the Alexandria database"}, "values": {"filled_shells": {"Co 3d": {"electrons_per_atom": 7.7, "centre_eV": -2.9, "lower_mark_eV": -5.1, "upper_mark_eV": -0.8}, "Ni 3d": {"electrons_per_atom": 8.8, "centre_eV": -2.33, "lower_mark_eV": -4.4, "upper_mark_eV": -0.8}, "Ir 5d": {"electrons_per_atom": 8.0, "centre_eV": -3.7, "lower_mark_eV": -6.3, "upper_mark_eV": -0.7}}, "states_at_the_fermi_level_per_eV_per_atom": 0.91, "mean_states_per_eV_per_atom_in_ranges_from_the_fermi_level": {"−1.5 to 0 eV": 1.3, "−0.3 to 0 eV": 1.06, "0 to 0.3 eV": 0.89, "0 to 1.5 eV": 1.0}, "shares_at_the_fermi_level_percent": {"Co 3d": 44, "Ni 3d": 26, "Ir 5d": 23, "the rest": 8}, "states_at_the_fermi_level_per_eV_per_atom_of_its_element": {"Co 3d": 0.94, "Ni 3d": 0.82, "Ir 5d": 0.73}}, "ground_state": {"method": "r²SCAN", "program": "our DFT code", "energy_above_hull_meV_per_atom": 62, "magnetic_order": "ferromagnetic"}, "notes_on_the_results": {"notes": ["Within 1.5 eV of the Fermi level the density of states, per eV and atom and averaged over about 0.1 eV, is highest (1.78) at −1.35 eV. Within 1.5 eV of the Fermi level it is lowest (0.47) at the upper end of that range."]}, "run_times": {"this_property": ["Our DFT code, r²SCAN single point with density of states (7 atoms, 1,176 k-points, 7,436-point k-mesh for the density of states, spin-polarised): 3.1 min on 16 vCPUs (Intel Xeon)."]}}